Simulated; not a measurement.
{"formula": "GeSiS3", "space_group": "P2_1/c", "property": "point defect", "of": {"defect": "interstitial H"}, "method": {"name": "r²SCAN+rVV10 supercell at one k-point, searched from several starting structures in PBEsol, corrected for its size, and set against HSE06's band edges", "program": "VASP 6.6.1, with our DFT code for the band edges and the permittivity, and pydefect 0.10.1 for the correction", "known_error": "Hydrogen's levels were 0.07 eV from measured ones on average in eight semiconductors; formation energies were 0.5 eV off for Schottky and Frenkel pairs, nearly all in halides, and a like calculation of neutral oxygen vacancies was 0.8 eV off."}, "notes": ["Charges from +1 to −1 were calculated, in a supercell of 60 atoms whose images lie 10.5 Å apart. There, at one mean-value k-point, away from Γ, VASP relaxed twelve defect structures with PBEsol, and then, with r²SCAN+rVV10, the best at each charge that the defect held. A relaxation stops, often at its first step in the second functional, once it is predicted to gain under 4 meV more in the first or 8 meV in the second, and that gain is counted. One that runs out of steps may have up to 50 meV left. The size correction (after Kumagai and Oba) uses a static permittivity of 5.9 to 14.5 by axis.", "Only its likeliest places were calculated, so a lower one may have been missed. Only the nearest neighbours are listed, so longer bonds may be left out. HSE06 often makes so wide a gap too narrow, by a few tenths of an eV or, in the widest, by over 2 eV, so levels may lie further from one edge or both than is given, and one just inside the true gap may be missed. The edges' error also passes into the formation energies of charged states, and of those with a shallow or localised carrier.", "The remaining notes are on the crystal's structure and ground state.", "The gap in r²SCAN+rVV10 is typically 20 to 30% too narrow, by our tests."], "values": {"host_band_gap_eV": 2.9, "stable_charges": [1, -1], "transition_levels": [{"charges": "+1/-1", "above_valence_band_eV": 1.33, "below_conduction_band_eV": 1.56}], "formation_energy_with_fermi_level_at_valence_band_top_eV": {"+1": 0.19, "0": 1.86, "-1": 2.86}, "formation_energy_with_fermi_level_in_mid_gap_eV": 1.41, "growth_for_these_energies": {"favours_the_defect": "most", "chemical_potentials_from_elements_at_0_K_eV": {"H": -0.71}, "in_equilibrium_with": ["H₂ gas at 1000 K and 1 bar"]}, "capture_of_a_carrier": {"charge_before": 0, "captures": "hole", "zero_phonon_line_eV": 1.67, "relaxation_energy_eV": 1.36, "mean_phonon_energy_meV": null, "huang_rhys_factor": null, "classical_barrier_to_nonradiative_capture_eV": null, "emission_peak_if_radiative_eV": null, "emission_width_at_300_K_eV": null}}, "structure": {"cell": {"a": 7.05, "b": 10.491, "c": 6.562, "beta": 107.14}, "sites": [["Ge", "4e", 0.1244, 0.0429, 0.2774], ["Si", "4e", 0.3083, 0.7245, 0.4861], ["S", "4e", 0.0492, 0.664, 0.9], ["S", "4e", 0.2169, 0.5296, 0.4398], ["S", "4e", 0.5084, 0.7355, 0.8039]], "relaxed_in": "r²SCAN+rVV10", "starting_structure": "a calculated one from the Alexandria database"}, "ground_state": {"method": "r²SCAN+rVV10", "program": "our DFT code", "energy_above_hull_meV_per_atom": 26, "magnetic_order": "none"}, "notes_on_the_results": {"notes": ["Aligned by the mean electrostatic potential, HSE06's valence-band top lies 0.27 eV below r²SCAN+rVV10's, and its conduction-band bottom 0.30 eV above r²SCAN+rVV10's, whose gap is 2.33 eV with the supercell's settings. Unless it is said below, a deep level stays put while those edges move, so its depth changes by that edge's shift.", "The level (+1/−1) takes more than one electron at once (negative U), and there the charge 0 lies 0.33 eV higher.", "At a charge of +1, it has 1 S at 1.36 Å. At a charge of −1, it has 1 Ge at 1.64 Å, and one Ge atom has moved 0.8 Å towards it.", "At a charge of 0 the defect can capture a hole from the valence-band top, which frees 1.67 eV. The atoms then rearrange, by 9.4 amu^½ Å in mass-weighted distance, and give 1.36 eV to phonons, so the emission peaks at 0.31 eV. Of that relaxation, 0.13 eV is the correction for the cell's size, mostly for the ions' polarisation beyond it. The motion and its forces are only those within the cell. An atom moves by 1.5 Å or more, so that distance is too long if a like site lies nearer. By the forces that set off that motion, the phonons' mean energy is 36 meV, and so the Huang–Rhys factor is 38. That makes the band 0.52 eV wide at half its height in the cold, and 0.67 eV at 300 K. The two states' parabolas cross 0.02 eV up, which is the classical barrier to capture without light. Any error in HSE06's gap passes into these energies. This capture is at the level (+1/0), 1.67 eV above the valence-band top and 1.23 eV below the conduction-band bottom. That isn't among the levels above, since the state at a charge of 0 misses being stable by 0.33 eV where it comes nearest. In that state, with one unpaired electron and 68% of the atoms' spin on one Ge and one S, it has 1 Ge at 1.59 Å. One pair of parabolas doesn't describe so long a move, so the phonons' energy, the Huang–Rhys factor and the barrier can't be trusted. By these energies so much of what the capture frees goes to phonons that it would hardly give light, so its peak and width are only for information. The hole is taken from its band's edge, though by this method it first traps itself in this crystal, by perhaps 0.18 eV, which would lower the zero-phonon line by as much. In our tests in GaN, this method's emission peaks were 0.15 to 0.9 eV too low.", "H₂ is taken as no richer than at 1000 K and 1 bar, and all else is at 0 K. Steam and hydrogen's other gaseous compounds are counted only as solids at 0 K, so in a crystal that hydrogen reduces easily the true formation energy is higher. With the Fermi level less than 0.04 eV below the conduction-band bottom its energy is below zero, so it would form until it had pushed the Fermi level back."]}, "run_times": {"this_property": ["Our DFT code, r²SCAN single point, 2 runs (20 atoms): 10 s (24 k-points) and 17 s (90 k-points) on 4 vCPUs (Intel Xeon 6975P-C).", "Our DFT code, r²SCAN single point with band energies, 3 runs (20 atoms, 24 k-points): from 11 s (bands at 17 k-points) to 36 s (bands at 78 k-points) on 4 vCPUs, summing to 65 s.", "Our DFT code, r²SCAN single point with band energies (20 atoms, 48 k-points, bands at 4 k-points): 3 s on one H100 GPU.", "Our DFT code, HSE06 single point with band energies (20 atoms, 24 k-points, bands at 2 k-points): 3.9 min on 16 vCPUs (AMD EPYC).", "Our DFT code, r²SCAN DFPT Γ-point phonons, permittivity and Born charges with their ground state (20 atoms, 32 k-points, further k-points of its own for the field's response): 2.5 min on 4 vCPUs (AMD EPYC 9R45).", "pydefect, finite-size charge corrections, 14 runs: 2 to 4 s each on 4 vCPUs (AMD EPYC), summing to 39 s.", "Its runs, timed or not, include those on the perfect crystal, and any on an element, but not those behind its hull of competing phases."]}}